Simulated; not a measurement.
{"formula": "Ti2ZnB2", "space_group": "Cmmm", "property": "plasma frequency and Fermi velocity", "method": {"name": "r²SCAN", "program": "The DFT code and BoltzTraP2 26.3.1", "known_error": "In our tests on 28 metals, its plasma frequencies missed the measured ones by 13% in the median and were mostly too high, most of all in the magnets Fe and FeSn, at 1.7 and 2.6 times the measured."}, "notes": ["BoltzTraP2 interpolated the bands from 600 irreducible k-points. The sums over the Fermi surface are at 300 K, without spin–orbit coupling. The plasma frequency is Drude's, unscreened. All electrons are taken to have one mean free path λ, which isn't calculated. Correlations that make electrons heavier are left out."], "values": {"plasma_frequency_eV": 3.66, "rms_fermi_velocity_1e5_m_per_s": 4.46, "resistivity_times_mean_free_path_1e-16_ohm_m2": 17.4, "lowest_plasma_frequency_eV": 3.28, "highest_plasma_frequency_eV": 3.9, "resistivity_times_mean_free_path_along_best_axis_1e-16_ohm_m2": 15.3, "resistivity_times_mean_free_path_along_worst_axis_1e-16_ohm_m2": 21.5}, "structure": {"cell": {"a": 3.024, "b": 11.325, "c": 3.249}, "sites": [["Ti", "4i", 0, 0.1414, 0], ["Zn", "2c", 0.5, 0, 0.5], ["B", "4j", 0, 0.2877, 0.5]], "relaxed_in": "r²SCAN", "starting_structure": "a calculated one, made by putting other elements into a structure from the Materials Project or the Crystallography Open Database and relaxing it with the learned potential PET-OMat"}, "ground_state": {"method": "r²SCAN", "program": "dft", "energy_above_hull_meV_per_atom": 8, "magnetic_order": "none"}, "notes_on_the_results": {"notes": ["The plasma frequency is 3.90 eV along a, 3.77 along c and 3.28 along b, with a root mean square of 3.66. On their own k-mesh, these sums have 0.29 states per eV and atom at the Fermi level.", "The resistivity times λ is 15.3 × 10⁻¹⁶ Ω m² along c, 16.5 along a and 21.5 along b, with a harmonic mean of 17.4."]}, "run_times": {"this_property": ["r²SCAN single point with band energies, 3 runs (5 atoms, 900 k-points): from 9 s (bands at 240 k-points) to 15 s (bands at 320 k-points) on 4 vCPUs (AMD EPYC), summing to 36 s.", "BoltzTraP2, band interpolation and Boltzmann transport, 2 runs (5 atoms, 3 bands): 7 s (240 irreducible k-points) and 8 s (600 irreducible k-points) on 4 vCPUs (AMD EPYC).", "Together these used 3.4 vCPU-minutes."]}}